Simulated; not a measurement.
{"formula": "La2Cu(SeO3)4", "space_group": "P2_1/c", "property": "lattice thermal conductivity", "of": {"temperature_K": 600}, "method": {"name": "the phonons' Boltzmann equation with three-phonon, four-phonon and isotope scattering but none by spins, and wave-like tunnelling between branches, on forces from r²SCAN", "program": "The DFT code, phono3py 4.13 and FourPhonon 1.3, with our own scripts for the force constants", "known_error": "In our tests near 300 K, some in PBEsol, crystals that were too anharmonic for this method or had imaginary modes came out at 0.3 to 4 times the measured value."}, "notes": ["The crystal is taken as perfectly ordered, and any mixing of its elements on one kind of site, as in a solid solution, would usually lower the conductivity, and greatly if their masses differ widely.", "The forces are those of the antiferromagnetic state that was calculated, at 0 K. Heat that the spins carry is left out, and so is their scattering of phonons. That scattering would lower the lattice's part, above all where the spins are disordered. In our test at 300 K, MnF₂, MnO and MnTe, and NiO and Fe₂O₃ with a U, came out at 0.7 to 1.4 times their measured conductivities, but Cr₂O₃ at 3.4 times.", "An element's sites are numbered in the order in which the structure lists them.", "Wavevectors q are in the reciprocal axes of the conventional cell.", "The remaining notes are on the crystal's structure and ground state.", "r²SCAN can choose the wrong magnetic order, or give one to a crystal that really has none."], "caution": "Some of these results are doubtful; see the notes after them.", "structure": {"cell": {"a": 10.627, "b": 7.147, "c": 8.433, "beta": 110.67}, "sites": [["La", "4e", 0.4158, 0.1684, 0.2631], ["Cu", "2a", 0, 0, 0], ["Se", "4e", 0.1275, 0.171, 0.3711], ["Se", "4e", 0.311, 0.6805, 0.368], ["O", "4e", 0.056, 0.1129, 0.8303], ["O", "4e", 0.1433, 0.1281, 0.1768], ["O", "4e", 0.2934, 0.2168, 0.4696], ["O", "4e", 0.3471, 0.6152, 0.571], ["O", "4e", 0.3805, 0.5137, 0.2797], ["O", "4e", 0.4384, 0.6555, 0.9069]], "relaxed_in": "r²SCAN", "starting_structure": "a calculated one from the Materials Project"}, "values": {"conductivity_W_per_m_K": null}, "ground_state": {"method": "r²SCAN", "program": "dft", "energy_above_hull_meV_per_atom": 0, "magnetic_order": "antiferromagnetic"}, "notes_on_the_results": {"notes": ["The conductivity isn't settled, since at 600 K the calculated widths of its phonons are on average 21.6% of their frequencies, counting none as over 100%, and we trust this perturbation theory only up to 8%. Without four-phonon scattering, whose calculated rates are unsure once they are so high, the mean width would be 7.6%. The fitted force constants give no imaginary phonon.", "The solution itself came to 0.72 W/(m K), as a mean over directions. That and the figures below may be far off, and count as no values. In our tests, crystals that were too anharmonic mostly came out at 0.4 to 0.9 times their measured conductivities, but CuI at 4 times. The force constants were fitted to the forces in 70 randomly displaced supercells, with Born charges found by perturbation theory with PBEsol+U, on the crystal as relaxed in that, with a U of 7 eV on Cu.", "By direction, the solution came to 0.61 W/(m K) along a, 0.74 along b and 0.80 along c.", "The heat capacity is 2.43 MJ/(m³ K). In displacements as large as classical thermal motion's, the cubic forces are 22% of the harmonic ones. The strongest bonds set that figure, which says little of a loosely held atom. Over all the modes, most of which carry little heat, the phonons' widths are on average 21.6% of their frequencies, and would be 7.6% without four-phonon scattering. Four-phonon collisions make 44% of the scattering of those that carry the heat.", "Half of the heat is carried by phonons below 76 cm⁻¹, and nine tenths below 449, in a spectrum that reaches 844 and whose widest gap runs from 556 to 653. Half is carried by free paths of over 0.37 nm, in modes that hold 2.5% of the heat capacity. Half is carried by phonons that are faster than 1.4 km/s, and half by those that live longer than 0.33 ps. These medians follow whichever modes still carry the heat, so more scattering can raise them.", "By frequency, in steps of 100 cm⁻¹ from zero, the shares of the heat are 58, 16, 7, 4, 7, 3 and 2%, with 3% above 700. By branch, counted from the lowest at each wavevector, the first 6 carry 12, 16, 12, 3, 1 and 1%, and the other 108 together 56%.", "These are the 8 modes with the largest shares of the heat on this mesh of 175 wavevectors, each with its number of equivalent wavevectors, its frequency, speed and lifetime, and their joint share: branch 3 at q = (1/5, 0, 0), ×2, 22 cm⁻¹, 3.2 km/s, 6.8 ps, 8.1%; branch 2 at q = (1/5, 0, 0), ×2, 16 cm⁻¹, 2.9 km/s, 7.5 ps, 7.5%; branch 1 at q = (0, 0, 1/5), ×2, 18 cm⁻¹, 2.4 km/s, 5.4 ps, 4.8%; branch 2 at q = (1/5, 1/7, 0), ×4, 23 cm⁻¹, 2.6 km/s, 1.6 ps, 2.4%; branch 1 at q = (1/5, 0, −1/5), ×2, 21 cm⁻¹, 2.4 km/s, 2.7 ps, 2.3%; branch 3 at q = (2/5, 0, 0), ×2, 32 cm⁻¹, 2.3 km/s, 2.7 ps, 1.4%; branch 2 at q = (0, 0, 1/5), ×2, 21 cm⁻¹, 2.3 km/s, 1.6 ps, 1.2%; branch 1 at q = (0, 1/7, 1/5), ×4, 21 cm⁻¹, 1.9 km/s, 1.1 ps, 0.9%. The modes nearest Γ also stand for the longer waves that the mesh misses, so their shares, and those of the lowest frequencies, depend on the mesh. The four-phonon rates are sampled at random, so the lifetime and share of a mode that is scattered mostly that way can be far off.", "It would be 24% higher without four-phonon scattering, the same with one isotope of each element, and the same by relaxation times, which treat every collision as resisting the flow. Tunnelling between modes gives 85% of it, or 0.61 W/(m K), which is left out of the shares of the heat above. In grains of 100 nm, whose walls scatter every phonon, it is 0.71 W/(m K), or 99% as much. That includes 0.61 W/(m K) of tunnelling, which was calculated again with the walls' scattering added to the modes' widths. Of the heat in those grains, tunnelling aside, half is carried below 83 cm⁻¹ and nine tenths below 457, and the lowest three branches carry 37%. With tunnelling, the conductivity within such a grain is 0.60 W/(m K) along a, 0.74 along b and 0.80 along c. Tunnelling isn't calculated again for the mean values without four-phonon scattering and with one isotope of each element, but is held at 0.61 W/(m K).", "By the fitted force constants, the lowest optical mode at Γ is 32 cm⁻¹, moving the atoms mostly along b, with 31% of its kinetic energy on O (20% on O1), 29% on Se (23% on Se1), 25% on Cu and 14% on La; and the lowest mode of the waves that double the cell, at q = (1/2, 0, 0), is 22 cm⁻¹, moving the atoms mostly along b, with 41% of its kinetic energy on Se (40% on Se1), 31% on O (20% on O1) and 28% on Cu. Under 40 cm⁻¹ the fit can be off by tens of cm⁻¹, and can hide a weak instability. A mode can be low because its atoms are heavy, so these shares needn't show which atom is held most loosely.", "At 600 K its phonons are strongly damped. Heat then also shifts their frequencies, which is left out, and can change the value by a third or more.", "A separate calculation of its harmonic spectrum, by frozen waves, found no imaginary mode at its own wavevectors.", "The remaining notes are on the crystal's structure and ground state.", "Without a U, the gap in r²SCAN of a compound with moments on an open d shell can be several times too narrow."]}, "run_times": {"this_property": ["Drawing of randomly displaced supercells: 4 s on 4 vCPUs (AMD EPYC).", "r²SCAN single point, 74 runs (spin-polarised): from 43 s (114 atoms, 4 k-points) to 5.7 min (190 atoms, 12 k-points) on 16 vCPUs, summing to 1.9 h.", "PBEsol+U single point, 3 runs (38 atoms, spin-polarised): from 20 s (24 k-points) to 52 s (72 k-points) on 16 vCPUs (AMD EPYC), summing to 93 s.", "PBEsol+U search for the lowest filling of the orbitals (38 atoms, 6 k-points, spin-polarised, light settings): 42 s on 4 vCPUs (AMD EPYC).", "PBEsol+U relaxation (38 atoms, 24 k-points, spin-polarised, 7 steps): 61 s on 16 vCPUs (Intel Xeon).", "PBEsol+U single point with band energies, 2 runs (38 atoms, 72 k-points, spin-polarised): 69 s (bands at 39 k-points) and 2.0 min (bands at 82 k-points) on 16 vCPUs (AMD EPYC).", "PBEsol+U DFPT permittivity and Born charges with their ground state (38 atoms, 24 k-points, further k-points of its own for the field's response, spin-polarised): 3.9 min on 16 vCPUs (AMD EPYC).", "phono3py and FourPhonon, phonon Boltzmann transport with three-phonon scattering and randomly sampled four-phonon processes, after a fit of force constants to given forces (38 atoms, 175 three-phonon q-points): 16 min on 16 vCPUs (AMD EPYC).", "Together these used 37 vCPU-hours."]}}